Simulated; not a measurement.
{"fragment": "Ir(EtCp)(chd)", "formula": "IrC13H17", "covered_by": "O*, 8 in the cell, or 5.0 a nm²", "abbreviations": {"EtCp": "ethylcyclopentadienyl, C7H9", "chd": "1,3-cyclohexadiene, C6H8"}, "face": "Ir(111)", "about": "Part of a network of reactions for the thermal atomic layer deposition of Ir on itself. The slab was cut from the crystal at rev-vdW-DF2's lattice (a = 3.859 Å), and is 11.1 Å thick, with its lowest 67% of atoms held. In rev-vdW-DF2's tests of this slab with Cl, CO and an adatom, a finer k-mesh than the energies' moved an energy of adsorption by up to 0.02 eV (1.0%), a wider cell (where the site was the same) by 0.05 eV (2.3%), and more held layers by 0.06 eV (2.9%), where the percentages are of those energies' mean size.", "method": "Plane-wave PAW DFT in our DFT code. rev-vdW-DF2 made the structures and vibrations, from starts that learned potentials proposed, and r²SCAN+rVV10, optB88-vdW and RPBE are single points on those structures. optB88-vdW is close kin to rev-vdW-DF2, so their agreement shows little. RPBE has no dispersion, so it binds large fragments too weakly, to the slab and to each other. A star marks what is adsorbed. Energies are electronic, with no zero-point energy unless they say so. PET-MAD ran with D3 dispersion. The slab is Ir150, with its lowest 100 atoms held, in a cell of 1.61 nm² by 32.5 Å, with a dipole correction. Its k-mesh is 2×2 shifted for structures and 3×3 shifted for energies, which are extrapolated from a Gaussian smearing of 0.2 eV. Each energy had a search for lower electronic states. rev-vdW-DF2's also tested for a magnet, and the other methods have spin only where it found one. In a bond or a structure the slab's atoms are marked (s) and the layer's (l), and z is from the slab's highest atom under the layer alone. Atoms count as bonded within 1.22 times the sum of their covalent radii plus 0.1 Å, and hollows of different stacking aren't told apart. Wavenumbers are with the slab held still, so by the reduced mass the stretch of a bond to one of its atoms is too low, by up to about half where that atom is much the lighter. The layer is held still too, so the stretch of a heavy atom's bond to one of its light atoms can be several times too low. The layer's copies are spectators, and whatever the equation names is added to them. Every structure has that same count, which stay whole on the slab but are arranged anew, and its energy is taken against the layer alone, as its own search arranged it, which needn't be the lowest way. What is added can squeeze the spectators into the rest of a small cell, which can cost more than on a wide face at this coverage. Only a metal atom that is added, bare or in a complex, may bond to spectators, and not if one of its ligands is their like. Any other bond to one counts as another species, and so as another step. Whether such a layer would form, or last at a process's temperature, isn't tested here.", "the_layer_alone_in_rev-vdW-DF2": {"copies_by_their_bonds": {"O to 3 Ir": 8}}, "known_errors": ["Against 9 binding energies of H, O and small molecules on Ru, Rh and Ir, derived from measurements, the mean absolute error was 0.33 eV (29% of the mean size) in rev-vdW-DF2, 0.49 (43%) in r²SCAN+rVV10, 0.33 (29%) in optB88-vdW and 0.29 (25%) in RPBE. In rev-vdW-DF2, all of them were too strong. RPBE's error is mostly that of NH₃ and two alkanes, which it binds too weakly or not at all. In rev-vdW-DF2, 7 differences between them of over 0.2 eV (0.61 on average) were 25% off, and 100% had the right sign. So rev-vdW-DF2 missed our pass mark (0.2 eV and 25%, with differences under 50% off and 85% right in sign). Trends between faces are barely tested. No measured case had a halogen, a precursor or a large ligand, or was on Mo or a compound.", "In all 26 whole reactions that were checked against tabulated enthalpies (of metal halides, carbonyls and RuO₄), all four methods put the way from the gaseous precursor to the film too far uphill, by a mean 1.6 to 1.9 eV a molecule (47% to 57% of the mean size). Their spread doesn't show this error, and how it's shared among the steps is unknown.", "That check is of clean faces. Among spectators only two values were checked, water's binding among O on Ru and CO's barrier to burning among O on Rh (with 0.44 of a layer, against the measured 0.5), and the mean absolute error was 0.18 eV (20% of the mean size) in rev-vdW-DF2, 0.33 (37%) in r²SCAN+rVV10, 0.18 (21%) in optB88-vdW and 0.27 (30%) in RPBE. These are too few for a pass.", "A lower arrangement may exist. A fragment that is no step's reactant has seldom had such a start.", "Of 161 random states and tops on covered faces, a search twice as long from another seed found one lower by over 0.1 eV for 29 (18%), by 1.12 eV at most, and only a higher one for 25. It found one for 1 of the 2 that had none.", "In 14 random cases with no spin in the narrower cells, VASP's r²SCAN+rVV10 gave the saddles' heights over their two ends within 0.008 eV of this program's on average (1.0% of their mean size), and 0.04 eV at worst."], "search": "The learned potential PET-MAD relaxed 56 starts, and then 32 changes to the lowest. The starts brought the free molecule down onto the layer or into a hole in it, or took its poses from the clean face, so a lower form may lie behind a barrier. Another learned potential relaxed the lowest again. DFT relaxed 5 of the proposed structures.", "reaction": "Ir(EtCp)(chd)(g) → Ir(EtCp)(chd)*", "its_energy_eV": {"covered": {"rev-vdW-DF2": -1.31, "r²SCAN+rVV10": -1.62, "optB88-vdW": -1.48, "RPBE": 0.21, "range": "1.83 eV, 158% of their mean size (0.31 eV without RPBE)", "signs": "differ, but only by RPBE's"}, "clean": {"rev-vdW-DF2": -1.29, "r²SCAN+rVV10": -1.71, "optB88-vdW": -1.39, "RPBE": 0.55}}, "rise_from_the_clean_face_eV": {"rev-vdW-DF2": -0.03, "r²SCAN+rVV10": 0.09, "optB88-vdW": -0.08, "RPBE": -0.35, "range": "0.44 eV, 320% of their mean size (0.17 eV without RPBE)", "signs": "differ"}, "in_rev-vdW-DF2": {"bonded": "C to 1 Ir", "bonded_on_the_clean_face": "C to 1 Ir", "bonds_to_the_slab_Å": {"C12–Ir(s)": [2.33]}, "own_bonds_Å": {"C2–C6": 1.53, "Ir1–C9": 2.23, "C6–C9": 1.5, "Ir1–C10": 2.21, "C9–C10": 1.42, "Ir1–C12": 2.41, "C10–C12": 1.48, "Ir1–C14": 2.25, "C12–C14": 1.47, "Ir1–C16": 2.19, "C9–C16": 1.45, "C14–C16": 1.42, "Ir1–C18": 2.15, "Ir1–C20": 2.12, "C18–C20": 1.44, "Ir1–C22": 2.13, "C20–C22": 1.44, "C22–C24": 1.52, "C24–C27": 1.54, "Ir1–C30": 2.18, "C18–C30": 1.43, "C27–C30": 1.52}, "bader_charge_e": 0.46, "bader_charges_e": {"Ir1": 0.51, "C2": 0.03, "C6": 0.07, "C9": -0.05, "C10": -0.12, "C12": -0.14, "C14": -0.08, "C16": -0.08, "C18": -0.1, "C20": -0.1, "C22": -0.06, "C24": 0.06, "C27": 0.06, "C30": -0.09}, "work_function_eV": {"the_layer_alone": 6.11, "with_it": 4.52}, "wavenumbers_cm-1": "22 26 31 40 48 56 65 80 106 130 147 173 223 229 252 316 328 371 401 408 430 438 513 534 568 581 611 612 755 765 784 820 832 839 845 851 867 876 890 895 906 935 969 984 990 996 998 1007 1047 1048 1053 1058 1098 1127 1165 1179 1201 1222 1243 1248 1279 1297 1299 1315 1342 1361 1369 1383 1393 1410 1416 1437 1444 1449 1454 1462 2897 2907 2921 2943 2954 2964 2983 2990 3006 3020 3043 3054 3077 3101 3140 3152 3153", "to_the_nearest_spectators_Å": ["H11–O(l) 2.43", "H15–O(l) 2.56", "H11–O(l) 2.56"], "structure_Å": "Ir1 0.00 0.00 4.72; C2 3.88 0.91 4.86; H3 3.93 1.91 4.40; H4 3.29 0.98 5.78; H5 4.91 0.62 5.12; C6 3.28 -0.11 3.89; H7 3.33 -1.13 4.31; H8 3.87 -0.13 2.96; C9 1.86 0.17 3.50; C10 0.97 -0.76 2.89; H11 1.18 -1.81 2.75; C12 -0.19 -0.04 2.32; H13 -1.17 -0.53 2.28; C14 -0.09 1.31 2.89; H15 -0.84 2.09 2.78; C16 1.16 1.44 3.55; H17 1.56 2.36 3.96; C18 -1.46 -0.90 6.01; H19 -2.37 -1.30 5.58; C20 -1.33 0.50 6.30; H21 -2.15 1.20 6.16; C22 0.02 0.88 6.65; H23 0.22 1.96 6.69; C24 0.82 0.04 7.63; H25 1.87 0.37 7.62; H26 0.45 0.22 8.65; C27 0.72 -1.45 7.26; H28 1.70 -1.85 6.96; H29 0.39 -2.05 8.12; C30 -0.25 -1.66 6.10; H31 -0.27 -2.67 5.69; Ir(s) -0.06 0.01 -0.01; O(l) -0.14 -3.15 1.22; O(l) -1.46 4.03 1.24; O(l) 2.72 -3.20 1.24"}, "doubts": ["Some of these results are doubtful; see the notes after them."], "notes_on_the_results": {"doubts": ["In rev-vdW-DF2 1 of 5 starts of Ir(EtCp)(chd)* didn't stay as they were. The lowest of those became IrH(cyclo[CCHCH2CH2CHCH])(EtCp)*, 0.15 eV below the given state, which may be short-lived."]}, "run_times": ["a search for a fragment's layers with the learned potential PET-MAD (179 atoms): 2,130 s on 16 vCPUs (AMD EPYC).", "anneals by molecular dynamics, and relaxations with a learned potential, and not DFT (158 atoms): 141 s on one shared H100.", "relaxations with a learned potential, and not DFT, 2 runs (158 to 189 atoms): 1 to 4 s each on one shared H100.", "rev-vdW-DF2 relaxation of a slab in our DFT code, 9 runs (158 to 189 atoms): 162 to 3,960 s each on 16 vCPUs (AMD EPYC, Intel Xeon).", "a run of our DFT code that needed more memory, 3 runs (158 to 189 atoms): 204 to 365 s each on 16 vCPUs (AMD EPYC).", "rev-vdW-DF2 single point on a slab in our DFT code, with a search for lower electronic states, 3 runs (158 to 189 atoms): 683 to 2,806 s each on 32 vCPUs (AMD EPYC, Intel Xeon).", "a search for a fragment's poses with the learned potential PET-MAD (181 atoms): 1,815 s on 16 vCPUs (AMD EPYC).", "a search for a fragment's poses among spectators with the learned potential PET-MAD (189 atoms): 1,048 s on 16 vCPUs (AMD EPYC).", "r²SCAN+rVV10 single point on a slab in our DFT code, with a search for lower electronic states, 2 runs (158 to 189 atoms): 733 to 1,002 s each on 16 vCPUs (AMD EPYC).", "optB88-vdW single point on a slab in our DFT code, with a search for lower electronic states, 2 runs (158 to 189 atoms): 217 to 416 s each on 16 vCPUs (AMD EPYC).", "RPBE single point on a slab in our DFT code, with a search for lower electronic states, 2 runs (158 to 189 atoms): 166 to 296 s each on 16 vCPUs (AMD EPYC).", "rev-vdW-DF2 single point on a slab in our DFT code, with a search for lower electronic states (158 atoms): 92 s on 16 vCPUs (AMD EPYC).", "rev-vdW-DF2 force constants of an adsorbate by finite differences in our DFT code, 6 runs (189 atoms): 1,989 to 5,270 s each on 16 vCPUs (AMD EPYC, Intel Xeon)."]}